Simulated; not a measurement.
{"property": "capture of carriers at a defect's level", "host": "α-Al₂O₃", "formula": "Al2O3", "space_group": "R-3c", "defect": "an interstitial H next to an interstitial O", "symbol": "H_i–O_i", "level": "(+3/+2)", "series": ["Capture at the levels of H_i–O_i in α-Al₂O₃", "Capture at the (+3/+2) level of H_i in α-Al₂O₃, alone and with a neighbouring defect", "Capture at the (+3/+2) level of O_i in α-Al₂O₃, alone and with a neighbouring defect"], "method": "Every value is calculated by DFT, and not measured, in our plane-wave PAW DFT code. Each is under its method's name: the screened hybrid HSE06; DD-r²SCAN, which is r²SCAN with a share of 1/ε∞ = 0.322 of unscreened exact exchange; the middle-range hybrid HISS; or plain r²SCAN, whose gap is too narrow. The cell has 190 sites, on r²SCAN's lattice, with one mean-value k-point and smooth cutoffs centred on 510 eV (HSE06 and HISS) and 540 eV (DD-r²SCAN and r²SCAN). Each charge's start came from a search of many sites, shapes and spins in r²SCAN and HSE06, on an earlier build. HSE06 relaxed those starts. To find two states that a downhill path joins, one charge's structure is then given the other charge and relaxed. Each method relaxed both states at those spins, and followed each along the line through the minima, with closed shells kept unpolarised. Lower electronic states were searched for at both minima's structures, and not at the other points. The points take a looser SCF tolerance than the default, which moved a test's energy by under 0.2 meV. Where the carrier leaves its orbital on the defect, the difference of the two curves is extended as a straight line. Levels have Kumagai and Oba's correction (Phys. Rev. B 89, 195205), and count from that method's own band edges. The ions beyond the cell are added, as a second vibration that a point charge displaces, to the relaxation energies, Huang–Rhys factors, light, barriers and cross-sections. Cross-sections follow Alkauskas, Yan and Van de Walle (Phys. Rev. B 90, 075202), on each method's anharmonic curves. All take HSE06's electron–phonon coupling with the bands within 26 meV of the edge, uncorrected for the cell's charge, and a point charge's Sommerfeld factor at HSE06's harmonic mean mass. That analysis is by our own code. There is no spin–orbit coupling, dispersion term, vibrational entropy or narrowing of the gap by vibrations.", "lab_check": {"result": "This kind missed most of the marks that were set before it was compared with measurements. Only its levels passed. The figures are HSE06's, mostly for Si, Ge and GaN, and no gate oxide or silicon nitride was checked.", "levels": "Passed in HSE06 and DD-r²SCAN, and missed in the other two. 55 of 57 were found, and missed by 0.13 eV on average (10% of the gap), and by up to 0.67. DD-r²SCAN's missed by 0.13, HISS's by 0.18 and r²SCAN's by 0.28. Differences within a host missed by 0.14 eV, which is 90% of their mean size, though those over 0.2 eV had the right sign in 93% of pairs. The only three in oxides (Ga₂O₃ and ZnO) were all about 0.4 eV too shallow (34 to 71% of their depth). HSE06's gaps of GaN and AlN are 8% too narrow, and the other hybrids' 5 to 16% too wide. Oxides' gaps may be further off.", "relaxation_energies": "Missed. 20 were too large by 0.17 eV on average (53% of the measured mean), as an offset and not a factor, and the other hybrids' were larger still. In GaN about 0.07 eV of that comes from how the measured ones are defined. Changes within a host were good to 28%, and those over 0.1 eV had the right sign in 96% of pairs. Ten phonon energies were 37% too low, largely as they leave out the ions beyond the cell.", "light": "Missed. All 16 energies were too low, by 0.45 eV on average (17%; DD-r²SCAN's missed by 12% and HISS's by 11%) and by up to 1.3 in ZnO, though changes over 0.2 eV within a host all had the right sign. Ten widths in GaN were within 11% on average, but their order was unreliable.", "cross_sections": "Missed badly. 30 of 44 got a value. The 16 that release under three times their relaxation energy were off by a median factor of 10, and by up to 10⁵. The other 14 were off by a median factor of about 6,000, and by up to 10¹⁰ or more, nearly all too low, as were all 7 at attractive centres.", "barriers": "Missed. The cross-sections' own had a value for only 11, which missed by 0.02 eV on average, or as much as their size. Of the 16 classical barriers on the curves, 8 were under 0.1 eV, and the rest were 0.12 to 2.3 eV. So a high barrier or a small cross-section here doesn't show that the real capture is slow."}, "known_error": "A random sample, of 69 levels of 25 defects, was repeated in HSE06 in a cell about twice as large, at one k-point. In gaps over 2 eV the levels moved by 0.3% of the gap on average, the relaxation energies by 1.5% of their mean and the barriers by 5% of theirs. In narrower gaps those were 1.3%, 7% and 27%, the last mostly in a few cases. Cross-sections typically moved under twofold, but at worst by over 10⁵ (in Ge). By the later, fuller set of those repeats, about one in nine distances between the minima, and one in seven Huang–Rhys factors, moved by 10% or more. Searching 26 crossings in all coordinates changed their barriers by about 20% of their mean, and lowered 5 by over 0.1 eV. In a small cell, VASP's HSE06 repeated 172 sums of the two relaxation energies to 0.3% of their mean in the wider gaps, and to 0.5% in the narrower. In one more it ended in another electronic state, and was 55% higher. A barrier that rests on an extended curve is rough. Searching 61 defects again, with three times the random moves, found a lower state at 7 of their 183 stable charges (4%).", "definitions": "Q is the mass-weighted distance along the straight line from the higher charge's minimum (x = 0) to the lower's (x = 1). A charge's relaxation energy is its energy at the other's structure above its own minimum. Its phonon energy is from the cell's curvature along Q about that minimum, and its Huang–Rhys factor counts the phonons in its relaxation. A barrier on the curves is the least classical energy at which the two states meet, with the carrier at its band's edge. Tunnelling or a crossing off the line can make a real activation energy far lower, and a repulsive centre's field adds to it. Marcus's is (released − λ)²/4λ, for the mean relaxation energy λ, where the two are within twofold. A capture is inverted if it releases more than the final charge's relaxation energy. Light's energies are vertical ones, between the level and that band's edge. They're given where they lie in the gap and both charges keep the carrier on the defect, and don't show that it glows. A width is at half height, for a Gaussian. It takes one vibration along the line for all those in the cell, and so is narrower than they would give wherever soft and stiff ones both take part. A cross-section is for direct capture by many phonons alone, into one final structure, and is the coefficient over √(3kT/m), with the density-of-states mass. It leaves out capture through excited or hydrogen-like states, other vibrations, Auger capture and light, so a real one can be far larger. The carrier is taken to be in its band, though many oxides trap holes by themselves. A host's atom between the sites, with an empty site beside it, has sometimes just swung aside by about 1 Å, with its bonds whole. A small v is a vacancy.", "notes_with_values_in_HSE06_unless_they_name_another_method": ["Some of these results are doubtful; see the notes after them."], "band_gap_eV": {"HSE06": 8.11, "DD-r²SCAN": 10.15, "HISS": 9.45, "r²SCAN": 7.15}, "level_above_valence_band_eV": {"HSE06": 0.07, "DD-r²SCAN": 0.94, "HISS": 0.66, "r²SCAN": -0.97}, "distance_between_the_minima_u½Å": {"HSE06": 3.57, "DD-r²SCAN": 3.66, "HISS": 3.77, "r²SCAN": 3.25}, "longest_move_of_an_atom_Å": {"HSE06": 0.51, "DD-r²SCAN": 0.53, "HISS": 0.54, "r²SCAN": 0.44}, "part_of_each_relaxation_energy_from_ions_beyond_the_cell_eV": 0.39, "states": [{"charge": 3, "net_spin_μB": 0, "structure_in_HSE06": "One H lies between the sites, with 1 O at 0.99 Å. One O lies between the sites, with 2 O at 1.39 to 1.43 Å and 1 Al at 2.00 Å. Those two atoms are 3.29 Å apart. Of the host's other atoms, these have drawn apart: Al–O from 1.97 to 2.67 Å.", "relaxation_is_a_rough_one_from_an_extended_curve_in": "HSE06", "relaxation_energy_eV": {"HSE06": 1.73, "DD-r²SCAN": 2.26, "HISS": 2.38}, "phonon_energy_meV": {"HSE06": 85, "DD-r²SCAN": 94, "HISS": 98}, "Huang_Rhys_factor": {"HSE06": 19.0, "DD-r²SCAN": 23.0, "HISS": 24.0}}, {"charge": 2, "net_spin_μB": 1, "structure_in_HSE06": "One H lies between the sites, with 1 O at 0.99 Å. One O lies 0.99 Å from a 4-fold site of O, with 1 O at 1.32 Å and 1 Al at 1.80 Å. Those two atoms are 3.35 Å apart. Of the host's other atoms, these have drawn apart: O–Al from 1.86 to 2.50 Å.", "relaxation_energy_eV": {"HSE06": 4.97, "DD-r²SCAN": 5.38, "HISS": 5.6, "r²SCAN": 4.06}, "phonon_energy_meV": {"HSE06": 48, "DD-r²SCAN": 50, "HISS": 49}, "Huang_Rhys_factor": {"HSE06": 99.0, "DD-r²SCAN": 100.0, "HISS": 110.0}}], "electron_capture": {"reaction": "H_i–O_i(+3) + e⁻ → H_i–O_i(+2)", "centre": "attractive", "energy_released_eV": {"HSE06": 8.05, "DD-r²SCAN": 9.21, "HISS": 8.79, "r²SCAN": 8.12}, "barrier_rests_on_an_extended_curve_in": "HSE06, DD-r²SCAN and HISS", "barrier_on_the_curves_eV": {"HSE06": "0.7 to 1.5, by where the extension begins", "DD-r²SCAN": "1.1 to 2.3, by where the extension begins", "HISS": "0.7 to 1.6, by where the extension begins"}, "emitted_light_eV": {"HSE06": 3.08, "DD-r²SCAN": 3.83, "HISS": 3.19, "r²SCAN": 4.06}, "its_width_at_0_K_eV": {"HSE06": 1.45, "DD-r²SCAN": 1.54, "HISS": 1.54}, "no_cross_section": "The curves give none."}, "hole_capture": {"reaction": "H_i–O_i(+2) + h⁺ → H_i–O_i(+3)", "centre": "repulsive", "energy_released_eV": {"HSE06": 0.07, "DD-r²SCAN": 0.94, "HISS": 0.66, "r²SCAN": -0.97}, "absorbed_light_that_frees_the_carrier_eV": {"HSE06": 5.04, "DD-r²SCAN": 6.32, "HISS": 6.26, "r²SCAN": 3.09}, "doubts_on_the_cross_section": "The coupling along the line is very weak, as it is where symmetry forbids it, so other vibrations, or a band just past the edge, may carry the capture. A point charge overstates the repulsion of so heavy or weakly screened a carrier.", "direct_multiphonon_cross_section_at_300_K_cm²": {"HSE06": "under 1e-24", "DD-r²SCAN": "under 1e-24", "HISS": "under 1e-24"}, "in_HSE06": {"coupling_eV_per_u½Å": 0.0039, "coupling_taken_at": "H_i–O_i(+3)", "Sommerfeld_factor_at_300_K": 5.9e-06}}, "agreement_between_methods": {"the_level_lies": {"in the gap's lower half": "HSE06, DD-r²SCAN and HISS", "outside the gap": "r²SCAN"}, "the_electron's_capture_is": {"inverted": "HSE06, DD-r²SCAN and HISS"}, "the_hole's_capture_is": {"not inverted": "HSE06, DD-r²SCAN and HISS"}, "range_of_λ_among_the_hybrids_as_percent_of_its_mean": 17}, "atoms_in_HSE06": {"orbital_that_takes_the_carrier": "By Löwdin's projections at x = 0.4 and one k-point, which can make like atoms differ, it has 38% on O1 (mostly p), 34% on O4 (mostly p), 9% on O3 (mostly p) and 7% on O9 (mostly p), and 1% on the half of the atoms that is furthest from the defect.", "bonds_and_near_distances_that_change_most_Å_from_+3_to_+2": ["O4–O1 1.428 → 2.347", "Al7–O4 2.666 → 2.026", "Al1–O1 1.996 → 1.803", "Al6–O4 2.180 → 2.007", "Al5–O10 1.807 → 1.959", "Al4–O4 2.008 → 1.862"], "columns": "atom | place at x = 0, in Å from the defect's middle | move to x = 1, in Å | moments at x = 0 and 1, in μB | Bader charges likewise", "nearest_atoms": ["H1 | -0.06 -1.19 -1.14 | 0.08 0.08 0.00 | 0.00 0.00 | 0.63 0.62", "O1 | 0.06 1.19 1.14 | -0.10 -0.23 0.36 | 0.00 0.50 | -0.19 -0.41", "O2 | -0.07 -0.50 -0.42 | 0.01 0.04 0.02 | 0.00 0.00 | -1.56 -1.55", "O3 | -1.16 1.06 1.82 | -0.12 -0.04 0.15 | 0.00 0.23 | -0.84 -0.72", "O4 | -0.08 2.16 0.11 | 0.04 0.36 -0.35 | 0.00 0.05 | -0.86 -1.68", "O5 | -0.90 -1.75 -2.40 | 0.00 0.00 0.00 | 0.00 0.00 | -1.70 -1.70", "Al1 | 0.99 1.07 2.90 | 0.04 0.01 0.04 | 0.00 0.01 | 2.59 2.58", "Al2 | -1.79 -0.27 -1.69 | 0.03 0.00 -0.01 | 0.00 0.00 | 2.59 2.58", "Al3 | 0.82 -1.77 0.70 | 0.00 0.01 0.00 | 0.00 0.00 | 2.59 2.59", "O6 | 0.00 -3.16 -0.24 | 0.00 0.00 0.00 | 0.00 0.00 | -1.72 -1.72", "O7 | 1.50 -0.21 -2.46 | -0.03 0.01 0.03 | 0.00 0.00 | -1.72 -1.72", "O8 | 1.75 2.52 1.99 | 0.00 -0.03 -0.02 | 0.00 0.01 | -1.71 -1.71", "O9 | 1.52 -0.46 1.98 | 0.05 -0.03 0.02 | 0.00 0.11 | -1.70 -1.63", "Al4 | 0.83 0.99 -1.25 | -0.05 0.13 0.09 | 0.00 0.00 | 2.59 2.59", "Al5 | -1.95 2.46 0.61 | 0.20 0.05 -0.11 | 0.00 0.01 | 2.58 2.59", "Al6 | 0.77 3.87 1.17 | -0.02 -0.07 -0.09 | 0.00 0.00 | 2.59 2.59", "O10 | -3.17 2.46 1.94 | 0.06 -0.02 -0.04 | 0.00 0.03 | -1.72 -1.69", "Al7 | 0.81 3.94 -1.68 | -0.08 -0.09 0.10 | 0.00 0.00 | 2.58 2.59"]}, "curves_in_HSE06": {"columns": "x | Q in u½Å | the cell's energy in eV above its own minimum, of H_i–O_i(+3) | of H_i–O_i(+2). Brackets mark a point that the curve leaves out, as one charge's electrons are changing their state there or before it, and a dash one that wasn't obtained.", "points": ["-0.36 | -1.27 | 2.669 | –", "-0.28 | -1.01 | 1.445 | –", "-0.20 | -0.72 | 0.609 | –", "-0.17 | -0.61 | 0.410 | (6.277)", "0.00 | 0.00 | 0.000 | 4.576", "0.20 | 0.71 | 0.248 | 2.324", "0.40 | 1.43 | 0.622 | 1.084", "0.60 | 2.14 | 0.896 | 0.459", "0.80 | 2.85 | 1.073 | 0.125", "1.00 | 3.57 | (1.225) | 0.000", "1.22 | 4.34 | (1.518) | 0.189", "1.38 | 4.93 | (1.964) | 0.630", "1.55 | 5.53 | (2.759) | 1.440", "1.71 | 6.09 | (3.954) | 2.659"]}, "host_crystal": {"primitive_cell_Å": ["-4.7596 0.0000 0.0000", "2.3798 -4.1219 0.0000", "-2.3798 1.3740 4.3321"], "supercell_matrix": [[-2, -3, -1], [0, 2, -1], [3, 0, -1]], "nearest_image_Å": 12.7, "means_over_directions_in_r²SCAN": {"optical_permittivity": 3.1, "static_permittivity": 10.1, "mean_longitudinal_optical_phonon_meV": 108}, "masses_of_one_band_and_valley_in_HSE06": {"electron": {"density_of_states": 0.38, "harmonic_mean": 0.38}, "hole": {"density_of_states": 2.1, "harmonic_mean": 0.9}}}, "notes_on_the_results": {"notes_with_values_in_HSE06_unless_they_name_another_method": ["The search for starts, in HSE06 or r²SCAN, met a state well under its own lowest H_i–O_i(+3), at this charge or another, in which the host had rearranged further or another defect had formed. That state wasn't taken as a start.", "At the other charge's structure H_i–O_i(+3) has a lower electronic state than the one whose values are given: by 0.58 eV in DD-r²SCAN (net spin 2 μB) and 0.56 eV in HISS (net spin 2 μB).", "The search for starts, in HSE06 or r²SCAN, met a state a little under its own lowest H_i–O_i(+2), at this charge or another, in which the host had rearranged further or another defect had formed. That state wasn't taken as a start.", "In the search for starts this pair at +3 and +2 lay above its separated parts at every Fermi level, so there it isn't bound, and would last only while they can't move.", "In r²SCAN the level lies outside the gap, so one of the two charges would give up its carrier to a band.", "In r²SCAN the two states didn't keep one localised orbital and their own minima along the line, so there are no curves."]}, "run_times": ["HSE06 relaxation and search for lower electronic states in our DFT code, 3 runs (192 atoms): 19 to 31 s each on one H100.", "HSE06 in our DFT code: both charges' relaxations, the points of both curves, and the searches for lower electronic states (192 atoms): 186 s on one H100.", "HSE06 relaxation of the perfect supercell, and band edges in the primitive cell, in our DFT code (190 atoms): 22 s on one H200.", "HSE06 electron–phonon couplings with the band edges in our DFT code (192 atoms): 54 s on one H100.", "DD-r²SCAN in our DFT code: both charges' relaxations, the points of both curves, and the searches for lower electronic states (192 atoms): 222 s on one H100.", "DD-r²SCAN relaxation of the perfect supercell, and band edges in the primitive cell, in our DFT code (190 atoms): 14 s on one H200.", "HISS in our DFT code: both charges' relaxations, the points of both curves, and the searches for lower electronic states (192 atoms): 218 s on one H100.", "HISS relaxation of the perfect supercell, and band edges in the primitive cell, in our DFT code (190 atoms): 28 s on one H200.", "r²SCAN in our DFT code: both charges' relaxations, the points of both curves, and the searches for lower electronic states (192 atoms): 683 s on 32 vCPUs (Intel Xeon 6975P-C).", "r²SCAN relaxation of the perfect supercell, and band edges in the primitive cell, in our DFT code (190 atoms): 12 s on 32 vCPUs (AMD EPYC)."]}